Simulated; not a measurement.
{"formula": "NaGdHgF6", "space_group": "P3", "property": "magnetic ordering temperature, exchange couplings and magnons", "method": {"name": "r²SCAN fit to collinear orders' energies, with a classical Monte Carlo", "program": "The DFT code and UppASD 6.0.2", "known_error": "Our tests had too few crystals with such spins to give its error."}, "notes": ["These values belong to the calculated collinear order, which may well not be the real one, and another order would have others.", "The couplings are from the energies of collinear orders, with the relaxed crystal held. 16 runs were made, in cells of up to 36 atoms. The k-meshes have 24 to 64 points.", "The model leaves out anisotropy, which can hold a collinear order against a small gain.", "The Curie–Weiss temperature is much rougher than an ordering temperature, and can have the wrong sign where couplings compete.", "A coupling's neighbours are the number of such pairs that an atom of its first site has, on average.", "With the same couplings, quantum spins S would have mean-field and Curie–Weiss temperatures (S + 1)/S times as large as these classical ones.", "The model leaves out the spins' dipolar energy, which matters where they order at a few kelvin.", "The values leave out spin–orbit coupling.", "The remaining notes are on the crystal's structure and ground state.", "The gap of a halide in r²SCAN is typically 25 to 35% too narrow, by our tests.", "With spin–orbit coupling a gap in r²SCAN is usually too narrow, so it needn't be nearer the real one than the gap without.", "r²SCAN can choose the wrong magnetic order, or give one to a crystal that really has none."], "caution": "Some of these results are doubtful; see the notes after them.", "structure": {"cell": {"a": 6.024, "c": 3.622}, "sites": [["Na", "1a", 0, 0, 0], ["Gd", "1b", "1/3", "2/3", 0.3232], ["Hg", "1c", "2/3", "1/3", 0.8115], ["F", "3d", 0.0928, 0.4004, 0.8211], ["F", "3d", 0.373, 0.3034, 0.3149]], "relaxed_in": "r²SCAN", "starting_structure": "a calculated one, made by putting other elements into a structure from the Materials Project or the Crystallography Open Database and relaxing it with the learned potential PET-OMat"}, "values": {"curie_temperature_K": null, "mean_field_temperature_K": null, "curie_weiss_temperature_K": -1.1, "model_keeps_the_order": false, "magnon_bandwidth_meV": null, "mean_spins_with_what_they_induce_μB": {"Gd": 7.0}, "chief_couplings": [{"pair": "Gd–Gd", "distance_Å": 3.62, "neighbours": 2, "J_meV": -0.14}, {"pair": "Gd–Gd", "distance_Å": 6.02, "neighbours": 6, "J_meV": 0.0}, {"pair": "Gd–Gd", "distance_Å": 7.03, "neighbours": 12, "J_meV": 0.0}, {"pair": "Gd–Gd", "distance_Å": 7.24, "neighbours": 2, "J_meV": 0.0}]}, "ground_state": {"method": "r²SCAN", "program": "dft", "energy_above_hull_meV_per_atom": 0, "magnetic_order": "ferromagnetic", "kind_of_order_is_decided_in_this_method": false}, "notes_on_the_results": {"notes": ["They are fitted to E = −Σ J e·e over pairs of unit vectors, so a positive J favours parallel spins. There are 5 couplings, out to 7.2 Å, which take in those of longer bonds. The fit misses the energies by 0.00 meV per spin, where those energies span 0.28 meV per spin. One of the orders lies 0.28 meV per spin below the calculated order.", "All of one atom's couplings add up to: Gd −0.29 meV.", "Cooled in UppASD, the model ends in another collinear order, 0.28 meV per spin below this order. In that state the Gd–Gd pairs at 3.62 Å that are parallel in this order have a mean cosine of −1.00, and the Gd–Gd pairs at 7.03 Å that are parallel in this order have a mean cosine of −1.00.", "In a classical Monte Carlo (UppASD) the cooled state orders at 0.14 K, against 1.1 K in mean field. Since that state isn't the collinear order that was calculated, neither of its temperatures is given as a value. Its couplings of over a twentieth of the strongest join the spins only into chains. The Monte Carlo's figure then rests on what little holds the order together, and on the shape of the sample that was simulated, so it isn't given as a value. Whether and where the real crystal orders would also depend on quantum fluctuations and on the anisotropy, which is left out.", "The remaining notes are on the crystal's structure and ground state.", "The magnetic order is undecided, since the lowest states are too close to rank with confidence."]}, "run_times": {"this_property": ["r²SCAN single point, 2 runs (18 atoms, 4×4×4 k-mesh, spin-polarised): 17 to 18 s each on 4 vCPUs (Intel Xeon).", "r²SCAN single point, 14 runs (spin-polarised): from 15 s (18 atoms, 48 k-points) to 57 s (36 atoms, 24 k-points) on 16 vCPUs (Intel Xeon), summing to 8.1 min.", "UppASD, classical Heisenberg Monte Carlo temperature scan with the model's ground state (1 spin and 11 couplings per cell, supercells of some thousands of spins): 28 s on 16 vCPUs (AMD EPYC).", "Together these used 2.3 vCPU-hours."]}}